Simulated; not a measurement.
{"formula": "Zr2(PO4)2(SO4)", "space_group": "Pc", "property": "effective masses", "method": {"name": "r²SCAN without spin–orbit coupling or phonons, as the bare bands' conductivity masses, averaged over each edge's carriers at 300 K", "program": "The DFT code and BoltzTraP2 26.3.1"}, "notes": ["A carrier's mass is the harmonic mean over directions.", "The distance to the next band is the least at one k-point, among the states within 0.1 eV of the edge.", "A density-of-states mass gives the effective density of states at 300 K, and can lie under the conductivity mass where a band isn't parabolic.", "Coordinates of k are in the reciprocal axes of the conventional cell.", "The remaining notes are on the crystal's structure and ground state.", "The gap in r²SCAN is typically 20 to 30% too narrow, by our tests."], "caution": "Some of these results are doubtful; see the notes after them.", "structure": {"cell": {"a": 8.948, "b": 9.01, "c": 15.267, "beta": 125.39}, "sites": [["Zr", "2a", 0, 0.2111, 0], ["Zr", "2a", 0.2374, 0.213, 0.743], ["Zr", "2a", 0.5019, 0.2822, 0.511], ["Zr", "2a", 0.7382, 0.2818, 0.2414], ["P", "2a", 0.1185, 0.1377, 0.4788], ["P", "2a", 0.3362, 0.3624, 0.9813], ["P", "2a", 0.6204, 0.3668, 0.7701], ["P", "2a", 0.8407, -0.0008, 0.1227], ["S", "2a", 0.4102, 0.1386, 0.2709], ["S", "2a", 0.9055, 0.499, 0.126], ["O", "2a", 0.016, 0.0879, 0.7028], ["O", "2a", 0.0637, 0.0266, 0.9536], ["O", "2a", 0.063, 0.3998, 0.6846], ["O", "2a", 0.1713, 0.345, 0.9866], ["O", "2a", 0.1714, 0.1746, 0.5909], ["O", "2a", 0.2444, 0.1745, 0.1653], ["O", "2a", 0.2837, 0.162, 0.4741], ["O", "2a", 0.3094, 0.2616, 0.8924], ["O", "2a", 0.3534, 0.4761, 0.457], ["O", "2a", 0.4007, 0.0146, 0.8018], ["O", "2a", 0.4302, 0.2442, 0.3504], ["O", "2a", 0.4545, 0.3381, 0.7718], ["O", "2a", 0.5112, 0.3169, 0.0891], ["O", "2a", 0.5731, 0.1475, 0.2691], ["O", "2a", 0.5778, 0.3225, 0.6608], ["O", "2a", 0.6783, 0.1074, 0.5598], ["O", "2a", 0.6758, 0.4698, 0.2919], ["O", "2a", 0.737, 0.4197, 0.5484], ["O", "2a", 0.78, 0.2692, 0.8558], ["O", "2a", 0.8054, 0.1084, 0.1856], ["O", "2a", 0.8638, 0.0834, 0.0443], ["O", "2a", 0.8904, 0.4238, 0.2064], ["O", "2a", 0.9411, 0.3912, 0.0686], ["O", "2a", 0.9596, 0.236, 0.3948]], "relaxed_in": "r²SCAN", "starting_structure": "a calculated one from the Materials Project"}, "values": {"electron_mass_mₑ": 13, "electron_masses_by_direction_mₑ": {"at 16° from the normal to the ab plane": 8.9, "at 16° from a": 13, "along b": 20}, "electron_density_of_states_mass_mₑ": 11, "effective_density_of_conduction_states_at_300_K_per_cm3": 9.6e+20, "conduction_bottom_at": "near k = (0.31, 0.17, −0.36)", "distance_to_the_next_conduction_band_eV": 0.0, "hole_mass_mₑ": 18, "hole_masses_by_direction_mₑ": {"at 10° from the normal to the bc plane": 9.7, "along b": 30, "at 10° from c": 33}, "hole_density_of_states_mass_mₑ": 7.8, "effective_density_of_valence_states_at_300_K_per_cm3": 5.5e+20, "valence_top_at": "Γ", "distance_to_the_next_valence_band_eV": 0.0}, "ground_state": {"method": "r²SCAN", "program": "dft", "energy_above_hull_meV_per_atom": 0, "magnetic_order": "none"}, "notes_on_the_results": {"on_the_method": {"known_error": "We have no test on bands as narrow as its electrons' and holes', whose masses depend strongly on the functional, and whose real carriers often hop as small polarons."}}, "run_times": {"this_property": ["r²SCAN single point with band energies, 6 runs (68 atoms, 12 k-points): from 12 s (bands at 1 k-point) to 12 min (bands at 320 k-points) on 16 vCPUs, summing to 30 min.", "BoltzTraP2, band interpolation and Boltzmann transport (68 atoms, 30 bands, 198 irreducible k-points): 6 s on 4 vCPUs (Intel Xeon).", "Together these used 7.9 vCPU-hours."]}}